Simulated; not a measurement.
{"formula": "Sr2Ir3AuSb4", "space_group": "P-4m2", "property": "plasma frequency and Fermi velocity", "method": {"name": "r²SCAN", "program": "The DFT code and BoltzTraP2 26.3.1", "known_error": "In our tests on 28 metals, its plasma frequencies missed the measured ones by 13% in the median and were mostly too high, most of all in the magnets Fe and FeSn, at 1.7 and 2.6 times the measured."}, "notes": ["BoltzTraP2 interpolated the bands from 228 irreducible k-points. The sums over the Fermi surface are at 300 K, without spin–orbit coupling. The plasma frequency is Drude's, unscreened. All electrons are taken to have one mean free path λ, which isn't calculated. Correlations that make electrons heavier are left out."], "values": {"plasma_frequency_eV": 4.12, "rms_fermi_velocity_1e5_m_per_s": 5.84, "resistivity_times_mean_free_path_1e-16_ohm_m2": 17.5, "lowest_plasma_frequency_eV": 2.34, "highest_plasma_frequency_eV": 4.77, "resistivity_times_mean_free_path_along_best_axis_1e-16_ohm_m2": 13.2, "resistivity_times_mean_free_path_along_worst_axis_1e-16_ohm_m2": 50.8}, "structure": {"cell": {"a": 4.691, "c": 10.424}, "sites": [["Sr", "2g", 0, 0.5, 0.25], ["Ir", "1a", 0, 0, 0], ["Ir", "2g", 0, 0.5, 0.6159], ["Au", "1b", 0.5, 0.5, 0], ["Sb", "1c", 0.5, 0.5, 0.5], ["Sb", "1d", 0, 0, 0.5], ["Sb", "2g", 0, 0.5, 0.8661]], "relaxed_in": "r²SCAN", "starting_structure": "a calculated one from the Alexandria database"}, "ground_state": {"method": "r²SCAN", "program": "dft", "energy_above_hull_meV_per_atom": 107, "magnetic_order": "none"}, "notes_on_the_results": {"notes": ["The plasma frequency is 4.77 eV in the ab plane and 2.34 along c, with a root mean square of 4.12. On their own k-mesh, these sums have 0.44 states per eV and atom at the Fermi level.", "The resistivity times λ is 13.2 × 10⁻¹⁶ Ω m² in the ab plane and 50.8 along c, with a harmonic mean of 17.5."]}, "run_times": {"this_property": ["r²SCAN single point with band energies (10 atoms, 196 k-points, bands at 40 k-points): 41 s on 4 vCPUs (Intel Xeon).", "r²SCAN single point with band energies, 4 runs (10 atoms, 196 k-points): from 17 s (bands at 105 k-points) to 71 s (bands at 320 k-points) on 16 vCPUs (Intel Xeon), summing to 2.9 min.", "BoltzTraP2, band interpolation and Boltzmann transport, 3 runs (10 atoms, 7 bands): from 4 s (40 irreducible k-points) to 6 s (228 irreducible k-points) on 4 vCPUs (Intel Xeon), summing to 15 s.", "Together these used 50 vCPU-minutes."]}}